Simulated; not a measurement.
{"formula": "PtAu3", "space_group": "I4/mmm", "property": "electric field gradients and quadrupole couplings", "method": {"name": "r²SCAN", "program": "dft", "known_error": "These runs use's own PAW data, which differ from the ground state's."}, "notes": ["The gradients are for atoms at rest. Vzz is the tensor's principal value of largest size. A coupling is the size of eQVzz/h, for the isotope's tabulated quadrupole moment Q (Stone, IAEA, INDC(NDS)-0833, 2021). A site's number counts its element's sites in the structure's order.", "Spin–orbit coupling is left out, which can move the gradients at and beside Pt and Au. In our tests it moved some heavy elements' by next to nothing, and Bi's in Bi₂Se₃ by over half.", "We haven't compared a gradient at Pt with measurement, so the known error doesn't cover it."], "caution": "Some of these results are doubtful; see the notes after them.", "structure": {"cell": {"a": 4.165, "c": 7.798}, "sites": [["Pt", "2a", 0, 0, 0], ["Au", "2b", 0, 0, 0.5], ["Au", "4d", 0, 0.5, 0.25]], "relaxed_in": "r²SCAN", "starting_structure": "a guess, made by putting other elements into another crystal's structure, and relaxing or resizing it with learned potentials"}, "values": {"sites": {"Pt": {"Vzz_1e21_V_per_m2": -0.67, "asymmetry": 0.0}, "Au1": {"Vzz_1e21_V_per_m2": 6.02, "asymmetry": 0.0, "Vzz_axis": "along c", "isotope": "197Au", "quadrupole_coupling_size_MHz": 79.6, "highest_NQR_line_MHz": 39.8}, "Au2": {"Vzz_1e21_V_per_m2": -2.77, "asymmetry": 0.0, "Vzz_axis": "along c", "isotope": "197Au", "quadrupole_coupling_size_MHz": 36.6, "highest_NQR_line_MHz": 18.3}}}, "ground_state": {"method": "r²SCAN", "program": "dft", "energy_above_hull_meV_per_atom": 28, "magnetic_order": "none"}, "notes_on_the_results": {"notes": ["By Löwdin's projections in the DFT code, Au1's d orbitals hold 9.74 electrons, and dxy + dx²−y² − (dxz + dyz)/2 − dz² is 0.00, with z along the axis of Vzz; Au2's d orbitals hold 9.74 electrons, and dxy + dx²−y² − (dxz + dyz)/2 − dz² is +0.01, with z along the axis of Vzz. These counts move charge from anions to cations, so they compare only between sites with like neighbours, and to about 0.03 electron. A positive imbalance makes Vzz more positive, but uneven p orbitals, which aren't counted, often outweigh it.", "The gradient at Pt is what is left of large parts that cancel.", "The gradient at Au1 and Au2 is less sure than the known error says. Those of linear gold(I) were 11 to 38% too small, and those of square-planar gold(III) up to 1.9 mm/s off, most of all where the measured one is near zero.", "At Pt, a coarser mesh of k-points may change the gradient by up to a quarter, or by 0.04 × 10²¹ V/m² where it is small."]}, "run_times": {"this_property": ["r²SCAN single point with electric field gradients (4 atoms, 16,000 k-points): 1.9 min on 4 vCPUs (Intel Xeon).", "r²SCAN single point with electric field gradients on a coarser k-mesh as a check (4 atoms, 6,400 k-points): 28 s on 4 vCPUs (Intel Xeon).", "r²SCAN single point (4 atoms, 3,456 k-points): 35 s on 4 vCPUs (Intel Xeon).", "Together these used 12 vCPU-minutes."]}}